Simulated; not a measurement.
{"formula": "Rb6GeCl8", "space_group": "R-3", "property": "effective masses", "method": {"name": "r²SCAN+rVV10 without spin–orbit coupling or phonons, as the bare bands' conductivity masses, averaged over each edge's carriers at 300 K", "program": "The DFT code and BoltzTraP2 26.3.1"}, "notes": ["A carrier's mass is the harmonic mean over directions.", "The distance to the next band is the least at one k-point, among the states within 0.1 eV of the edge.", "A density-of-states mass gives the effective density of states at 300 K, and can lie under the conductivity mass where a band isn't parabolic.", "Coordinates of k are in the reciprocal axes of the conventional cell.", "The remaining notes are on the crystal's structure and ground state.", "The gap of a halide in r²SCAN+rVV10 is typically 25 to 35% too narrow, by our tests."], "caution": "Some of these results are doubtful; see the notes after them.", "values": {"electron_mass_mₑ": 3.3, "electron_masses_by_direction_mₑ": {"in the ab plane": 3.2, "along c": 3.5}, "electron_density_of_states_mass_mₑ": 7.3, "effective_density_of_conduction_states_at_300_K_per_cm3": 4.9e+20, "conduction_bottom_at": "zone-boundary point k = (0.5, 0, 0.5)", "distance_to_the_next_conduction_band_eV": 0.06, "hole_mass_mₑ": 17, "hole_masses_by_direction_mₑ": {"in the ab plane": 14, "along c": 27}, "hole_density_of_states_mass_mₑ": 8.5, "effective_density_of_valence_states_at_300_K_per_cm3": 6.2e+20, "valence_top_at": "zone-boundary point k = (0, 0, 1.5)", "distance_to_the_next_valence_band_eV": 0.91}, "structure": {"cell": {"a": 9.401, "c": 18.798}, "sites": [["Rb", "18f", 0.0182, 0.4065, 0.9187], ["Ge", "3a", 0, 0, 0], ["Cl", "6c", 0, 0, 0.3448], ["Cl", "18f", 0.0087, 0.2409, 0.0817]], "relaxed_in": "r²SCAN+rVV10", "starting_structure": "a calculated one from the Alexandria database"}, "ground_state": {"method": "r²SCAN+rVV10", "program": "dft", "energy_above_hull_meV_per_atom": 39, "magnetic_order": "none"}, "notes_on_the_results": {"on_the_method": {"known_error": "We have no test on bands as narrow as its electrons' and holes', whose masses depend strongly on the functional, and whose real carriers often hop as small polarons."}}, "run_times": {"this_property": ["r²SCAN+rVV10 single point with band energies, 5 runs (15 atoms, 3×3×3 k-mesh): from 7 s (bands at 23 k-points) to 37 s (bands at 320 k-points) on 16 vCPUs, summing to 95 s.", "BoltzTraP2, band interpolation and Boltzmann transport (15 atoms, 5 bands, 335 irreducible k-points): 3 s on 4 vCPUs (AMD EPYC).", "Together these used 26 vCPU-minutes."]}}